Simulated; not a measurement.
{"material": "amorphous Sc₀.₇Mg₀.₃O₁.₃₅ on monolayer WS₂", "family": "amorphous insulators on monolayer channels", "design": {"channel": "WS2", "host": "Sc", "guest": "Mg", "share": 0.3, "nitrogen": 0}, "what": "one periodic stack of amorphous Sc₀.₇Mg₀.₃O₁.₃₅ and monolayer WS₂, with two interfaces", "formula": "Mg16Sc38W12H8O77S24", "method": "A stack is periodic, with one perfect trigonal prismatic sheet of 12 formula units between the two faces of a film of the insulator. The film was melted and quenched alone by the learned potential PET-MAD, with every mass set to 25 u, and four hydrogens on each face, which extra anions balance (two H₂O in an oxide). Restraints kept it within 21 Å, the anions apart, and each hydrogen on an anion near its face. That potential, with D3's dispersion, laid the sheet on the film and set the stack's height. Then r²SCAN+rVV10 relaxed its atoms for up to about eight steps at Γ, and r²SCAN at one other k-point lined up the sheet and the film's middle by the potentials at their atoms. The insulator's edges are medians over 6 cells of the glass alone, which PET-MAD quenched and r²SCAN relaxed. They are from PBE0 with 1/ε∞ of exact exchange, in one snapshot of PET-MAD's zero-point and 300 K vibrations. The sheet is cut from the 2H crystal, as r²SCAN+rVV10 relaxes that. Its edges are the free sheet's in HSE06, each moved as spin–orbit coupling moves r²SCAN's. The code is our DFT code, but for the crystal, the spin–orbit shifts and the glass's ε∞, which are VASP's.", "check_against_measurements": {"summary": "This method failed its check, against 20 barriers for holes by photoemission on MoS₂ and WS₂ of one or more layers. A change of insulator was 1.31 eV off (root mean square), where 0.5 was allowed and predicting no change gives 1.28. The values were 1.0 eV off, and the worst, one each of TiO₂ and ZnO, 2.5 eV. Three changes of channel on silica were 0.95 eV off, against 0.57. Six conduction edges by internal photoemission were from 0.4 eV too low to 1.4 eV too high. These figures are from before hydrogen was tethered to the anions in the melt. The channel's gap, which the barrier for electrons subtracts, is unchecked, as are the density, the permittivity and the bonds.", "properties": {}}, "caveats": ["The barriers rest on the dipoles of the film's faces, which the potential and the assumed amount of hydrogen set, and the standard errors leave that out. The potential feels no long-range field, and nothing keeps a film unpolarised. So a stack's barriers are for the film's middle, between faces whose own can differ by 2 eV. An insulator that is grown on a sheet may meet it quite differently, and its screening of the sheet's gap isn't included.", "A stack has a gap if r²SCAN gives it over 0.3 eV at its one k-point. The others are averaged in, and the mean is unsound if they are the majority.", "By our own rule, a cell is partly crystallised if its cations' strongest Bragg peak is over half a perfect crystal's. Glassy ones have 0.15 to 0.4 of it, and some lie between.", "The hybrid's gaps of these glasses can miss those of real films by about 2 eV either way. Silica's is 9.9 eV against a measured 8.9 (Afanas'ev and Stesmans, 2000).", "The quick quench leaves defects in some films, such as molecules of water, or silicon with under four anions."], "this_stack": {"electron_barrier_ev": 2.716, "hole_barrier_ev": 1.039, "r2scan_gap_at_one_k_point_ev": 2.16}, "mean_of_all_stacks": {"electron_barrier_ev": 2.591, "hole_barrier_ev": 1.164, "percent_with_a_gap": 100.0}, "partly_crystallised": false, "strongest_bragg_peak_of_the_cations": 0.219, "closest_pair_across_without_hydrogen": {"atoms": "S–O", "angstrom": 2.76}, "hydrogens_on_no_anion": 0, "oxygens_with_two_or_more_hydrogens": 0, "quench_ps": 15.0, "structure_from_learned_potential": {"lattice_angstrom": [[10.97, 0.0, 0.0], [-5.485, 9.5, 0.0], [0.0, 0.0, 23.732]], "sites_fractional": [["W", 0.1452, 0.6572, 0.0562], ["S", 0.8115, 0.3232, 0.9883], ["S", 0.8059, 0.3218, 0.1183], ["W", 0.3101, 0.9899, 0.0566], ["S", 0.9786, 0.6581, 0.9898], ["S", 0.976, 0.6551, 0.1198], ["W", 0.1442, 0.157, 0.0577], ["S", 0.8095, 0.8233, 0.991], ["S", 0.8111, 0.8232, 0.1229], ["W", 0.311, 0.4911, 0.0575], ["S", 0.9763, 0.1549, 0.9925], ["S", 0.9766, 0.1584, 0.1228], ["W", 0.477, 0.8234, 0.0575], ["S", 0.1454, 0.4907, 0.9909], ["S", 0.1421, 0.4899, 0.1224], ["W", 0.4773, 0.3241, 0.0565], ["S", 0.1439, 0.9917, 0.991], ["S", 0.1434, 0.9896, 0.1226], ["W", 0.6437, 0.6569, 0.0571], ["S", 0.3099, 0.324, 0.9919], ["S", 0.311, 0.3242, 0.1231], ["W", 0.8093, 0.9886, 0.0573], ["S", 0.4768, 0.6572, 0.9917], ["S", 0.4775, 0.6576, 0.1239], ["W", 0.6422, 0.1556, 0.0542], ["S", 0.3116, 0.8238, 0.9909], ["S", 0.3098, 0.8239, 0.1231], ["W", 0.8088, 0.4893, 0.0542], ["S", 0.4751, 0.157, 0.9896], ["S", 0.4787, 0.1575, 0.1215], ["W", 0.9768, 0.8243, 0.0561], ["S", 0.6417, 0.4906, 0.9894], ["S", 0.6455, 0.4901, 0.122], ["W", 0.9767, 0.3241, 0.0561], ["S", 0.6434, 0.9874, 0.9904], ["S", 0.644, 0.993, 0.1223], ["O", 0.124, 0.8579, 0.6447], ["Mg", 0.7419, 0.7478, 0.7833], ["Sc", 0.8011, 0.4104, 0.3821], ["O", 0.5553, 0.7037, 0.6031], ["Sc", 0.5424, 0.5992, 0.5275], ["Sc", 0.0929, 0.743, 0.4167], ["Mg", 0.3173, 0.5319, 0.2843], ["Sc", 0.5798, 0.9994, 0.5941], ["Mg", 0.0131, 0.5448, 0.2698], ["Sc", 0.7644, 0.8228, 0.6314], ["O", 0.7951, 0.9613, 0.3952], ["O", 0.359, 0.8603, 0.5857], ["O", 0.1388, 0.1026, 0.4473], ["O", 0.6141, 0.214, 0.4126], ["O", 0.497, 0.8868, 0.673], ["O", 0.416, 0.7388, 0.2903], ["O", 0.8736, 0.5091, 0.6227], ["O", 0.6225, 0.1936, 0.6019], ["Sc", 0.0572, 0.3419, 0.3513], ["O", 0.2758, 0.4813, 0.3714], ["O", 0.3608, 0.7741, 0.802], ["O", 0.4096, 0.5055, 0.8707], ["O", 0.9349, 0.6075, 0.7424], ["O", 0.7756, 0.0294, 0.6231], ["Mg", 0.529, 0.5538, 0.6974], ["O", 0.4287, 0.4214, 0.4691], ["O", 0.2203, 0.6976, 0.6897], ["O", 0.6731, 0.3683, 0.3049], ["O", 0.66, 0.4945, 0.3998], ["Sc", 0.2163, 0.3512, 0.7249], ["O", 0.0475, 0.1566, 0.3493], ["O", 0.0271, 0.875, 0.3688], ["O", 0.3522, 0.184, 0.8269], ["Sc", 0.0489, 0.4119, 0.4987], ["Mg", 0.7308, 0.2518, 0.2637], ["Mg", 0.6867, 0.5421, 0.2814], ["Sc", 0.4501, 0.4642, 0.3817], ["O", 0.1593, 0.593, 0.455], ["O", 0.1824, 0.4876, 0.7783], ["O", 0.3372, 0.503, 0.6691], ["Sc", 0.8956, 0.1085, 0.7037], ["O", 0.9552, 0.9659, 0.6736], ["Sc", 0.8179, 0.3061, 0.6236], ["O", 0.1641, 0.7696, 0.2608], ["Mg", 0.9479, 0.1392, 0.5679], ["Sc", 0.1673, 0.6885, 0.7734], ["O", 0.8375, 0.2626, 0.3346], ["O", 0.7827, 0.7387, 0.3174], ["O", 0.1067, 0.0269, 0.557], ["Sc", 0.1349, 0.0583, 0.7896], ["Sc", 0.4439, 0.0262, 0.4504], ["O", 0.8533, 0.0142, 0.5035], ["O", 0.4293, 0.175, 0.5033], ["Mg", 0.9236, 0.8822, 0.512], ["O", 0.0766, 0.2413, 0.6501], ["Sc", 0.1888, 0.0836, 0.372], ["O", 0.5202, 0.9154, 0.3987], ["O", 0.8437, 0.3288, 0.8277], ["Sc", 0.3697, 0.688, 0.6401], ["O", 0.9449, 0.2847, 0.4343], ["Sc", 0.0281, 0.3358, 0.8234], ["O", 0.3206, 0.2874, 0.5904], ["Sc", 0.8363, 0.5127, 0.8146], ["Sc", 0.6495, 0.8852, 0.462], ["Mg", 0.7625, 0.2187, 0.4865], ["O", 0.7078, 0.5879, 0.834], ["O", 0.5044, 0.5396, 0.2874], ["O", 0.8447, 0.7553, 0.5768], ["Mg", 0.3839, 0.6042, 0.8057], ["O", 0.8949, 0.3753, 0.2219], ["O", 0.3605, 0.1029, 0.646], ["Sc", 0.9858, 0.813, 0.7136], ["O", 0.1192, 0.446, 0.2804], ["O", 0.7333, 0.9609, 0.2874], ["Mg", 0.9878, 0.7681, 0.2969], ["O", 0.3655, 0.2703, 0.3502], ["Mg", 0.7647, 0.5146, 0.6889], ["O", 0.1323, 0.3104, 0.8844], ["Sc", 0.452, 0.239, 0.7258], ["O", 0.9553, 0.5895, 0.3519], ["Sc", 0.8552, 0.5933, 0.5398], ["O", 0.0423, 0.6192, 0.8476], ["Sc", 0.1694, 0.1031, 0.6391], ["O", 0.9253, 0.7255, 0.4651], ["O", 0.0744, 0.6982, 0.551], ["O", 0.4425, 0.7123, 0.4884], ["O", 0.2355, 0.1692, 0.7216], ["O", 0.2562, 0.874, 0.478], ["O", 0.5553, 0.6853, 0.3874], ["O", 0.6296, 0.4713, 0.5461], ["O", 0.0377, 0.9558, 0.2615], ["O", 0.4167, 0.4189, 0.7617], ["O", 0.1307, 0.3001, 0.5253], ["O", 0.4962, 0.0763, 0.7438], ["O", 0.6015, 0.0255, 0.5045], ["O", 0.7352, 0.0338, 0.7647], ["Mg", 0.9667, 0.1142, 0.4367], ["Sc", 0.5967, 0.7481, 0.3068], ["O", 0.8439, 0.2709, 0.7034], ["Sc", 0.5127, 0.4184, 0.8309], ["Sc", 0.3562, 0.8769, 0.3101], ["Sc", 0.3563, 0.6785, 0.4045], ["Sc", 0.7067, 0.2064, 0.7664], ["Sc", 0.7773, 0.7092, 0.4065], ["O", 0.1814, 0.8932, 0.7559], ["O", 0.8927, 0.2837, 0.5522], ["O", 0.5515, 0.0778, 0.2935], ["Mg", 0.0781, 0.6442, 0.6296], ["O", 0.9448, 0.8909, 0.7854], ["Sc", 0.5029, 0.2066, 0.3408], ["O", 0.6414, 0.3565, 0.7762], ["Sc", 0.2649, 0.2258, 0.5087], ["Mg", 0.2206, 0.391, 0.601], ["O", 0.8051, 0.4221, 0.4773], ["Sc", 0.2711, 0.7118, 0.5214], ["Sc", 0.3211, 0.928, 0.6867], ["O", 0.2393, 0.7446, 0.3665], ["O", 0.6998, 0.7351, 0.4817], ["O", 0.042, 0.196, 0.7718], ["Sc", 0.5357, 0.887, 0.7548], ["Sc", 0.5869, 0.3638, 0.4737], ["O", 0.3392, 0.0212, 0.3702], ["Sc", 0.1995, 0.9077, 0.5618], ["O", 0.2078, 0.5597, 0.5814], ["O", 0.5652, 0.395, 0.6708], ["O", 0.7529, 0.6902, 0.6979], ["Sc", 0.9026, 0.965, 0.3188], ["Mg", 0.4993, 0.2832, 0.5996], ["O", 0.5559, 0.7129, 0.7587], ["O", 0.8724, 0.613, 0.2429], ["Sc", 0.6904, 0.0558, 0.3502], ["H", 0.0549, 0.9833, 0.2226], ["H", 0.8821, 0.628, 0.2029], ["H", 0.1727, 0.7992, 0.222], ["H", 0.9621, 0.3429, 0.2227], ["H", 0.3806, 0.1193, 0.8409], ["H", 0.0748, 0.6544, 0.8849], ["H", 0.0937, 0.2555, 0.9181], ["H", 0.3144, 0.4372, 0.8839]]}, "structure_after_r2scan": {"lattice_angstrom": [[10.97, 0.0, 0.0], [-5.485, 9.5, 0.0], [0.0, 0.0, 23.732]], "sites_fractional": [["W", 0.1027, 0.6386, 0.0506], ["S", 0.7685, 0.3049, 0.9838], ["S", 0.7659, 0.3039, 0.1157], ["W", 0.2682, 0.9722, 0.0509], ["S", 0.9353, 0.639, 0.9843], ["S", 0.9351, 0.638, 0.1151], ["W", 0.1024, 0.1394, 0.0519], ["S", 0.7679, 0.8056, 0.9847], ["S", 0.7688, 0.805, 0.1174], ["W", 0.2692, 0.4727, 0.0513], ["S", 0.9344, 0.1379, 0.986], ["S", 0.9347, 0.1398, 0.1176], ["W", 0.4356, 0.8056, 0.0514], ["S", 0.1029, 0.4725, 0.9848], ["S", 0.1021, 0.4724, 0.117], ["W", 0.4362, 0.3054, 0.052], ["S", 0.1021, 0.9736, 0.9848], ["S", 0.1015, 0.9713, 0.1173], ["W", 0.6019, 0.6389, 0.051], ["S", 0.2713, 0.3057, 0.9867], ["S", 0.2694, 0.3062, 0.1182], ["W", 0.768, 0.9715, 0.0515], ["S", 0.4353, 0.6396, 0.9852], ["S", 0.4357, 0.6391, 0.1177], ["W", 0.6014, 0.138, 0.05], ["S", 0.2695, 0.806, 0.9847], ["S", 0.2682, 0.8055, 0.117], ["W", 0.7676, 0.4709, 0.0501], ["S", 0.4345, 0.1391, 0.9847], ["S", 0.4358, 0.1376, 0.1173], ["W", 0.935, 0.8061, 0.0504], ["S", 0.6005, 0.4713, 0.9847], ["S", 0.6036, 0.4729, 0.1174], ["W", 0.9351, 0.3063, 0.0509], ["S", 0.6019, 0.9707, 0.9846], ["S", 0.6019, 0.9728, 0.1174], ["O", 0.1309, 0.8575, 0.6466], ["Mg", 0.7515, 0.7493, 0.7867], ["Sc", 0.8127, 0.4151, 0.3843], ["O", 0.5675, 0.7145, 0.6027], ["Sc", 0.5544, 0.6088, 0.5273], ["Sc", 0.1036, 0.7474, 0.4219], ["Mg", 0.3273, 0.5398, 0.2866], ["Sc", 0.5902, 0.0002, 0.5951], ["Mg", 0.0224, 0.5528, 0.2712], ["Sc", 0.7742, 0.8256, 0.6336], ["O", 0.8057, 0.9769, 0.3954], ["O", 0.3677, 0.8635, 0.5883], ["O", 0.1538, 0.1141, 0.4462], ["O", 0.6252, 0.2194, 0.4111], ["O", 0.506, 0.8874, 0.6754], ["O", 0.4255, 0.7456, 0.2953], ["O", 0.8788, 0.5083, 0.6263], ["O", 0.6325, 0.194, 0.605], ["Sc", 0.068, 0.3519, 0.3529], ["O", 0.2863, 0.4897, 0.3716], ["O", 0.3673, 0.7735, 0.8038], ["O", 0.4131, 0.4976, 0.8717], ["O", 0.946, 0.6101, 0.7448], ["O", 0.7866, 0.0353, 0.6252], ["Mg", 0.5394, 0.5565, 0.6994], ["O", 0.44, 0.4299, 0.4703], ["O", 0.2283, 0.6974, 0.6908], ["O", 0.6853, 0.3772, 0.3046], ["O", 0.6717, 0.502, 0.3999], ["Sc", 0.2252, 0.3532, 0.7252], ["O", 0.0573, 0.1677, 0.3514], ["O", 0.0299, 0.8762, 0.3765], ["O", 0.3654, 0.1858, 0.8264], ["Sc", 0.0658, 0.4219, 0.5022], ["Mg", 0.745, 0.263, 0.2638], ["Mg", 0.702, 0.554, 0.2856], ["Sc", 0.4606, 0.4726, 0.3834], ["O", 0.173, 0.6013, 0.4564], ["O", 0.1902, 0.4881, 0.7791], ["O", 0.3484, 0.5062, 0.67], ["Sc", 0.9052, 0.1091, 0.7061], ["O", 0.9649, 0.9678, 0.6757], ["Sc", 0.8279, 0.3066, 0.6267], ["O", 0.176, 0.7769, 0.2633], ["Mg", 0.9593, 0.1457, 0.5693], ["Sc", 0.1751, 0.6869, 0.7744], ["O", 0.8508, 0.2737, 0.3343], ["O", 0.7978, 0.7521, 0.3191], ["O", 0.1168, 0.0277, 0.5572], ["Sc", 0.147, 0.058, 0.7893], ["Sc", 0.4542, 0.0349, 0.4503], ["O", 0.8647, 0.0228, 0.5046], ["O", 0.4448, 0.1843, 0.5035], ["Mg", 0.9279, 0.8846, 0.514], ["O", 0.0867, 0.2442, 0.6513], ["Sc", 0.1972, 0.0894, 0.3699], ["O", 0.5289, 0.9234, 0.398], ["O", 0.8471, 0.3263, 0.8298], ["Sc", 0.3796, 0.6899, 0.6405], ["O", 0.958, 0.2978, 0.4357], ["Sc", 0.0323, 0.3356, 0.8223], ["O", 0.3288, 0.2853, 0.5918], ["Sc", 0.8454, 0.5126, 0.8164], ["Sc", 0.6603, 0.8932, 0.4615], ["Mg", 0.7762, 0.2257, 0.4892], ["O", 0.7158, 0.586, 0.8364], ["O", 0.5183, 0.5508, 0.288], ["O", 0.8558, 0.759, 0.5794], ["Mg", 0.3916, 0.6032, 0.8069], ["O", 0.9041, 0.3863, 0.2178], ["O", 0.3702, 0.1044, 0.6485], ["Sc", 0.9928, 0.8136, 0.7156], ["O", 0.128, 0.4532, 0.2799], ["O", 0.7453, 0.9713, 0.288], ["Mg", 0.0039, 0.7777, 0.303], ["O", 0.3757, 0.2796, 0.3504], ["Mg", 0.7699, 0.5117, 0.6932], ["O", 0.1281, 0.3099, 0.8876], ["Sc", 0.4602, 0.2397, 0.7242], ["O", 0.9649, 0.5957, 0.3534], ["Sc", 0.8629, 0.5933, 0.5428], ["O", 0.0516, 0.6104, 0.8489], ["Sc", 0.1792, 0.1047, 0.6397], ["O", 0.9335, 0.7245, 0.4694], ["O", 0.0835, 0.6913, 0.5534], ["O", 0.4576, 0.7219, 0.4878], ["O", 0.2457, 0.1737, 0.722], ["O", 0.2668, 0.8805, 0.4808], ["O", 0.5682, 0.6944, 0.3888], ["O", 0.6391, 0.4787, 0.5469], ["O", 0.081, 0.9822, 0.276], ["O", 0.4256, 0.4214, 0.7624], ["O", 0.1395, 0.3008, 0.5263], ["O", 0.5031, 0.0765, 0.7468], ["O", 0.6116, 0.032, 0.5051], ["O", 0.7444, 0.0356, 0.7665], ["Mg", 0.9811, 0.1262, 0.4385], ["Sc", 0.6089, 0.7576, 0.3087], ["O", 0.8579, 0.2747, 0.707], ["Sc", 0.521, 0.4161, 0.8301], ["Sc", 0.3689, 0.8877, 0.3127], ["Sc", 0.3673, 0.6877, 0.4039], ["Sc", 0.714, 0.2066, 0.7678], ["Sc", 0.7946, 0.7165, 0.4082], ["O", 0.1904, 0.8977, 0.7569], ["O", 0.9066, 0.2935, 0.5547], ["O", 0.5623, 0.087, 0.293], ["Mg", 0.0817, 0.6465, 0.6335], ["O", 0.9536, 0.8926, 0.7879], ["Sc", 0.5136, 0.2169, 0.3399], ["O", 0.6554, 0.3636, 0.7735], ["Sc", 0.2758, 0.2283, 0.509], ["Mg", 0.2335, 0.3923, 0.6017], ["O", 0.8114, 0.4254, 0.4791], ["Sc", 0.2887, 0.7197, 0.5224], ["Sc", 0.3312, 0.9283, 0.688], ["O", 0.2484, 0.756, 0.369], ["O", 0.7147, 0.7461, 0.4822], ["O", 0.053, 0.1969, 0.7735], ["Sc", 0.5443, 0.8881, 0.7575], ["Sc", 0.5988, 0.3727, 0.4741], ["O", 0.3504, 0.0311, 0.3708], ["Sc", 0.2014, 0.9019, 0.5634], ["O", 0.2294, 0.5623, 0.5787], ["O", 0.5722, 0.3977, 0.6709], ["O", 0.7616, 0.6913, 0.7003], ["Sc", 0.9113, 0.9758, 0.3216], ["Mg", 0.5099, 0.2857, 0.5994], ["O", 0.5661, 0.715, 0.762], ["O", 0.8873, 0.6284, 0.2455], ["Sc", 0.7002, 0.0678, 0.351], ["H", 0.1107, 0.0223, 0.2392], ["H", 0.8957, 0.6378, 0.2052], ["H", 0.1797, 0.8086, 0.2251], ["H", 0.976, 0.3598, 0.2215], ["H", 0.3986, 0.1198, 0.832], ["H", 0.0918, 0.6324, 0.8859], ["H", 0.0909, 0.2202, 0.906], ["H", 0.3166, 0.4293, 0.8832]]}, "definitions": "The barrier for holes is the channel's valence edge less the insulator's, and that for electrons is the insulator's conduction edge less the channel's. By our own rule, the glass's valence edge passes over one filled level for every 20 anions, which in oxides usually puts it 0.2 to 0.7 eV under the highest, and with nitrogen can put it further. Its conduction edge passes over up to as many empty levels that are spread over fewer than ten atoms.", "run_times": ["r²SCAN and HSE06 on the channel in our DFT code, 2 runs (3 to 12 atoms): 22 to 28 s each on 16 vCPUs (AMD EPYC, Intel Xeon).", "melt, quench and vibrations of the glass with PET-MAD, 6 runs (113 atoms): 2,331 to 2,720 s each on 4 vCPUs (AMD EPYC).", "r²SCAN relaxation of the glass in our DFT code, 6 runs (113 atoms): 90 to 636 s each on 16 vCPUs (AMD EPYC).", "levels of the glass in our DFT code, once with HSE06 and twice with dielectric-dependent PBE0, 6 runs (113 atoms): 336 to 521 s each on 16 vCPUs (AMD EPYC).", "melt and quench of the film with PET-MAD, 16 runs (139 atoms): 885 to 2,662 s each on 4 vCPUs (AMD EPYC, Intel Xeon).", "relaxation of the sheet on the film with PET-MAD and D3, 16 runs (175 atoms): 467 to 805 s each on 4 vCPUs (AMD EPYC).", "r²SCAN+rVV10 relaxation of the stack in our DFT code, 16 runs (175 atoms): 71 to 154 s each on 16 vCPUs (AMD EPYC, Intel Xeon)."]}